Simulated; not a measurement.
{"formula": "BeSiO3", "space_group": "Ibam", "property": "electric field gradients and quadrupole couplings", "method": {"name": "r²SCAN", "program": "dft", "known_error": "In our tests on 74 crystals, 83 quadrupole couplings of various elements lay typically 10% from the measured ones, and within 25% four times in five, though small ones can be far off."}, "notes": ["The gradients are for atoms at rest. Vzz is the tensor's principal value of largest size. A coupling is the size of eQVzz/h, for the isotope's tabulated quadrupole moment Q (Stone, IAEA, INDC(NDS)-0833, 2021). A site's number counts its element's sites in the structure's order.", "The remaining notes are on the crystal's structure and ground state.", "The gap in r²SCAN is typically 20 to 30% too narrow, by our tests."], "caution": "Some of these results are doubtful; see the notes after them.", "structure": {"cell": {"a": 4.626, "b": 10.485, "c": 8.676}, "sites": [["Be", "4a", 0, 0, 0.25], ["Be", "4b", 0.5, 0, 0.25], ["Si", "8j", 0.1917, 0.1615, 0], ["O", "8j", 0.1464, 0.7983, 0], ["O", "16k", 0.2499, 0.4221, 0.3464]], "relaxed_in": "r²SCAN", "starting_structure": "a guess, made by putting other elements into another crystal's structure, and relaxing or resizing it with learned potentials"}, "values": {"sites": {"Be1": {"Vzz_1e21_V_per_m2": -0.123, "asymmetry": 0.25, "isotope": "9Be", "quadrupole_coupling_size_MHz": 0.158, "highest_NQR_line_MHz": 0.08}, "Be2": {"Vzz_1e21_V_per_m2": 0.086, "asymmetry": 0.71, "isotope": "9Be", "quadrupole_coupling_size_MHz": 0.109, "highest_NQR_line_MHz": 0.059}, "Si": {"Vzz_1e21_V_per_m2": 1.84, "asymmetry": 0.04}, "O1": {"Vzz_1e21_V_per_m2": 7.86, "asymmetry": 0.36, "Vzz_axis": "at 18° to its shortest bond (to Si)", "isotope": "17O", "quadrupole_coupling_size_MHz": 4.87, "highest_NQR_line_MHz": 1.43}, "O2": {"Vzz_1e21_V_per_m2": 5.77, "asymmetry": 0.99, "isotope": "17O", "quadrupole_coupling_size_MHz": 3.57, "highest_NQR_line_MHz": 0.947}}}, "ground_state": {"method": "r²SCAN", "program": "dft", "energy_above_hull_meV_per_atom": 28, "magnetic_order": "none"}, "notes_on_the_results": {"notes": ["By Löwdin's projections, O1's p orbital along the axis of Vzz holds 1.59 electrons, and the two across it 1.80 each on average; O2's p orbital along the axis of Vzz holds 1.61 electrons, and the two across it 1.76 each on average. These counts move charge from anions to cations, so they compare only between sites with like neighbours, and to about 0.03 electron. In our tests such counts followed large changes of a gradient, but not always those of about 10%.", "Where the asymmetry is near 1, Vzz's sign and axis say little.", "The remaining notes are on the crystal's structure and ground state.", "The crystal's relaxation began in space group C2/c with 20 atoms in the primitive cell, and ended within 0.03 Å of the higher symmetry of space group Ibam."]}, "run_times": {"this_property": ["r²SCAN single point with electric field gradients (20 atoms, 192 k-points): 7 s on 16 vCPUs (Intel Xeon).", "r²SCAN single point (20 atoms, 192 k-points): 12 s on 16 vCPUs (Intel Xeon).", "Together these used 5.1 vCPU-minutes."]}}